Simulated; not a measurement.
{"material": "amorphous LaYO₃ on InGaAs₂", "family": "amorphous insulators on silicon, germanium and other cubic channels", "design": {"channel": "InGaAs2", "host": "La", "guest": "Y", "share": 0.5, "nitrogen": 0}, "what": "one periodic stack of amorphous LaYO₃ and InGaAs₂(001), with two interfaces", "formula": "Ga24In24La26Y26As40O90", "method": "A stack is periodic, with two abrupt interfaces on InGaAs₂(001), and has no native oxide, interlayer, hydrogen or fixed charge. Both of the channel's faces end in Ga and In. The insulator has just enough extra anions to take the electrons of the faces' cut bonds. The channel is an unstrained, ordered cell of eight atoms, and not a random alloy. The insulator was melted and quenched between the faces by the learned potential PET-MAD, with every mass set to 25 u, under restraints that keep the channel whole, its back bonds free of anions, the anions apart and the film unpolarised. Then r²SCAN relaxed it for up to about eight steps at one k-point, with the channel's inner planes held, and lined up the two sides by the potentials at their atoms. The insulator's edges are medians over 6 cells of the glass alone, which PET-MAD quenched and r²SCAN relaxed. They are from PBE0 with 1/ε∞ of exact exchange, in one snapshot of PET-MAD's zero-point and 300 K vibrations. The channel's edges are HSE06's at r²SCAN's lattice, with the valence edge raised as spin–orbit coupling raises r²SCAN's. The code is our DFT code, but for the channel's lattice and spin–orbit shift and the glass's ε∞, which are VASP's.", "check_against_measurements": {"summary": "This method failed its check, against internal photoemission from one group on 12 channels and photoemission from seven groups on silicon. Between channels, a change in the insulator's conduction edge over the channel's valence edge was 0.68 eV off (root mean square), where 0.5 was allowed and predicting no change gives 0.70. A change of insulator was 0.69 eV off for electrons, against 0.64, and 0.87 for holes, against 0.92. Without silica, both were about twice as far off as predicting no change. Against internal photoemission, the conduction edges of insulators other than silica lay 0.5 eV too low on silicon, on average, and 0.5 eV too high on germanium. Barriers for holes were 0.7 eV too high on average, and Al₂O₃'s and HfO₂'s on silicon 0.9 to 2.3 eV too high. Nine of the alloy channels weren't compared, SiGe among them. The channel's gap, which the barrier for electrons subtracts, is unchecked, as are the density, the permittivity and the bonds.", "properties": {}}, "caveats": ["The potential feels no long-range field, and it sets where the ions near the interface end up, and so the interface's dipole. Melting eight pairs again in r²SCAN moved their mean barriers by up to 0.7 eV, and the standard errors leave that out.", "A stack has a gap if r²SCAN gives it over 0.3 eV at its one k-point. The others are averaged in, and the mean is unsound if they are the majority.", "By our own rule, a cell is partly crystallised if its cations' strongest Bragg peak is over half a perfect crystal's. Glassy ones have 0.15 to 0.4 of it, and some lie between.", "The hybrid's gaps of these glasses can miss those of real films by about 2 eV either way. Silica's is 9.9 eV against a measured 8.9 (Afanas'ev and Stesmans, 2000)."], "this_stack": {"electron_barrier_ev": 2.596, "hole_barrier_ev": 2.269, "r2scan_gap_at_one_k_point_ev": 1.585}, "mean_of_all_stacks": {"electron_barrier_ev": 2.634, "hole_barrier_ev": 2.231, "percent_with_a_gap": 100.0}, "partly_crystallised": false, "strongest_bragg_peak_of_the_cations": 0.266, "mean_atom_of_the_channel_faces": {"bonds_to_insulator_anions": 2.0, "bonds_to_insulator_cations": 0.0, "bonds_along_the_face": 0.0, "share_with_under_four_bonds": 0.0}, "largest_force_left_ev_angstrom": 0.074, "quench_ps": 13.8, "structure_from_learned_potential": {"lattice_angstrom": [[11.782, 0.0, 0.0], [0.0, 11.782, 0.0], [0.0, 0.0, 33.995]], "sites_fractional": [["Ga", 0.0252, 0.0266, 0.4291], ["In", 0.2437, 0.2396, 0.4299], ["Ga", 0.9886, 0.5131, 0.4274], ["In", 0.3006, 0.7965, 0.4401], ["Ga", 0.509, 0.0183, 0.4341], ["In", 0.7981, 0.2808, 0.4337], ["Ga", 0.522, 0.5244, 0.4345], ["In", 0.7398, 0.7408, 0.4285], ["As", 0.1207, 0.3849, 0.3911], ["As", 0.3918, 0.1311, 0.3874], ["As", 0.1262, 0.8722, 0.3939], ["As", 0.3933, 0.6404, 0.393], ["As", 0.6188, 0.371, 0.3955], ["As", 0.897, 0.1363, 0.3869], ["As", 0.6178, 0.8864, 0.391], ["As", 0.8866, 0.6383, 0.3841], ["Ga", 0.0094, 0.2596, 0.3447], ["In", 0.2533, 0.0021, 0.3466], ["Ga", 0.0082, 0.7577, 0.3448], ["In", 0.2582, 0.5101, 0.348], ["Ga", 0.5051, 0.2552, 0.3463], ["In", 0.7557, 0.0065, 0.3468], ["Ga", 0.5056, 0.7572, 0.3464], ["In", 0.7469, 0.4972, 0.3474], ["As", 0.1151, 0.125, 0.3032], ["As", 0.385, 0.375, 0.3032], ["As", 0.1151, 0.625, 0.3032], ["As", 0.385, 0.875, 0.3032], ["As", 0.6151, 0.125, 0.3032], ["As", 0.885, 0.375, 0.3032], ["As", 0.6151, 0.625, 0.3032], ["As", 0.885, 0.875, 0.3032], ["Ga", 0.0, 0.0, 0.2599], ["In", 0.25, 0.25, 0.2599], ["Ga", 0.0, 0.5, 0.2599], ["In", 0.25, 0.75, 0.2599], ["Ga", 0.5, 0.0, 0.2599], ["In", 0.75, 0.25, 0.2599], ["Ga", 0.5, 0.5, 0.2599], ["In", 0.75, 0.75, 0.2599], ["As", 0.1151, 0.375, 0.2166], ["As", 0.385, 0.125, 0.2166], ["As", 0.1151, 0.875, 0.2166], ["As", 0.385, 0.625, 0.2166], ["As", 0.6151, 0.375, 0.2166], ["As", 0.885, 0.125, 0.2166], ["As", 0.6151, 0.875, 0.2166], ["As", 0.885, 0.625, 0.2166], ["Ga", 0.0, 0.25, 0.1733], ["In", 0.25, 0.0, 0.1733], ["Ga", 0.0, 0.75, 0.1733], ["In", 0.25, 0.5, 0.1733], ["Ga", 0.5, 0.25, 0.1733], ["In", 0.75, 0.0, 0.1733], ["Ga", 0.5, 0.75, 0.1733], ["In", 0.75, 0.5, 0.1733], ["As", 0.1151, 0.125, 0.13], ["As", 0.385, 0.375, 0.13], ["As", 0.1151, 0.625, 0.13], ["As", 0.385, 0.875, 0.13], ["As", 0.6151, 0.125, 0.13], ["As", 0.885, 0.375, 0.13], ["As", 0.6151, 0.625, 0.13], ["As", 0.885, 0.875, 0.13], ["Ga", 0.9944, 0.0047, 0.0877], ["In", 0.252, 0.2494, 0.085], ["Ga", 0.997, 0.5036, 0.0849], ["In", 0.2469, 0.7533, 0.0875], ["Ga", 0.4964, 0.006, 0.0844], ["In", 0.7518, 0.251, 0.0851], ["Ga", 0.5023, 0.4997, 0.0888], ["In", 0.7471, 0.754, 0.084], ["As", 0.1238, 0.3869, 0.0422], ["As", 0.3824, 0.1257, 0.037], ["As", 0.1038, 0.8746, 0.0457], ["As", 0.3921, 0.6317, 0.0476], ["As", 0.6161, 0.3847, 0.0435], ["As", 0.8953, 0.1339, 0.0405], ["As", 0.617, 0.8912, 0.0387], ["As", 0.8773, 0.6247, 0.0381], ["Ga", 0.0283, 0.2563, 0.9969], ["In", 0.2052, 0.0221, 0.0028], ["Ga", 0.9812, 0.7676, 0.9985], ["In", 0.2832, 0.4954, 0.0029], ["Ga", 0.4975, 0.2734, 0.9983], ["In", 0.7722, 0.0007, 0.9953], ["Ga", 0.5016, 0.7513, 0.0025], ["In", 0.7147, 0.5297, 0.9944], ["O", 0.9171, 0.8511, 0.8718], ["O", 0.9531, 0.9805, 0.4742], ["Y", 0.6689, 0.5644, 0.6877], ["O", 0.903, 0.0746, 0.5539], ["O", 0.0101, 0.8194, 0.5472], ["O", 0.286, 0.3348, 0.6217], ["La", 0.8776, 0.3602, 0.683], ["La", 0.059, 0.6214, 0.6963], ["Y", 0.3292, 0.0879, 0.7281], ["O", 0.607, 0.6594, 0.9761], ["O", 0.01, 0.7451, 0.6319], ["O", 0.8657, 0.5653, 0.6813], ["O", 0.5035, 0.9335, 0.6265], ["La", 0.6887, 0.6421, 0.5212], ["Y", 0.0422, 0.2305, 0.757], ["O", 0.9432, 0.3264, 0.9604], ["O", 0.5185, 0.3812, 0.5688], ["La", 0.2163, 0.4772, 0.7774], ["O", 0.1284, 0.663, 0.8802], ["La", 0.9613, 0.9717, 0.9193], ["O", 0.0596, 0.7096, 0.9568], ["O", 0.9164, 0.5563, 0.8552], ["La", 0.7924, 0.2159, 0.8268], ["O", 0.6518, 0.6511, 0.8632], ["O", 0.3931, 0.373, 0.9759], ["Y", 0.3888, 0.6261, 0.7094], ["O", 0.0335, 0.395, 0.7206], ["O", 0.2689, 0.0258, 0.672], ["Y", 0.0092, 0.7147, 0.8354], ["O", 0.4538, 0.4795, 0.4811], ["Y", 0.2089, 0.8028, 0.7583], ["O", 0.2726, 0.5437, 0.5685], ["O", 0.8437, 0.7408, 0.7962], ["O", 0.3952, 0.7264, 0.8636], ["O", 0.4937, 0.4707, 0.6853], ["O", 0.6525, 0.2365, 0.8802], ["La", 0.9052, 0.9197, 0.7709], ["O", 0.5657, 0.6232, 0.7442], ["La", 0.251, 0.1204, 0.6064], ["O", 0.7722, 0.7305, 0.5802], ["Y", 0.0468, 0.2931, 0.8559], ["O", 0.722, 0.1916, 0.6292], ["La", 0.5777, 0.0816, 0.5898], ["O", 0.5125, 0.6702, 0.551], ["La", 0.5908, 0.7589, 0.6126], ["O", 0.7792, 0.4795, 0.5422], ["Y", 0.3687, 0.6064, 0.5193], ["O", 0.4207, 0.6787, 0.6426], ["O", 0.9436, 0.3402, 0.7988], ["Y", 0.5959, 0.8053, 0.735], ["La", 0.5505, 0.3436, 0.7401], ["O", 0.3339, 0.2292, 0.4818], ["O", 0.6964, 0.9599, 0.5578], ["O", 0.8744, 0.4297, 0.4504], ["O", 0.1398, 0.111, 0.4558], ["O", 0.4144, 0.1232, 0.5532], ["Y", 0.3086, 0.0618, 0.505], ["O", 0.868, 0.3191, 0.8802], ["O", 0.3207, 0.6463, 0.7732], ["La", 0.495, 0.597, 0.8142], ["La", 0.5026, 0.2882, 0.5099], ["O", 0.7313, 0.4152, 0.7243], ["La", 0.857, 0.5155, 0.782], ["O", 0.3794, 0.2183, 0.9014], ["O", 0.7043, 0.4504, 0.815], ["O", 0.6003, 0.2095, 0.9644], ["La", 0.2347, 0.7704, 0.9237], ["O", 0.8136, 0.7573, 0.4836], ["Y", 0.9416, 0.4426, 0.5137], ["Y", 0.6999, 0.3632, 0.5866], ["Y", 0.9189, 0.1786, 0.6062], ["O", 0.0884, 0.8612, 0.8045], ["La", 0.1459, 0.7234, 0.5822], ["La", 0.727, 0.8339, 0.8481], ["Y", 0.3345, 0.4049, 0.9149], ["O", 0.6655, 0.2109, 0.5429], ["O", 0.0331, 0.8491, 0.7225], ["O", 0.409, 0.7852, 0.9599], ["La", 0.4887, 0.2844, 0.8419], ["O", 0.2494, 0.5527, 0.9454], ["O", 0.0313, 0.5768, 0.4742], ["Y", 0.5971, 0.0482, 0.7833], ["O", 0.6294, 0.6228, 0.4535], ["La", 0.7547, 0.061, 0.682], ["Y", 0.0265, 0.1404, 0.5115], ["Y", 0.425, 0.9025, 0.8439], ["Y", 0.1346, 0.4161, 0.586], ["La", 0.4313, 0.4836, 0.6174], ["O", 0.5059, 0.14, 0.7299], ["O", 0.0872, 0.2105, 0.6297], ["O", 0.1636, 0.2377, 0.8081], ["O", 0.7143, 0.9573, 0.7361], ["Y", 0.867, 0.8955, 0.5791], ["O", 0.2807, 0.9733, 0.776], ["O", 0.2201, 0.7471, 0.693], ["O", 0.6652, 0.5205, 0.6235], ["O", 0.1729, 0.0767, 0.546], ["O", 0.0467, 0.3098, 0.5403], ["O", 0.8941, 0.998, 0.6349], ["Y", 0.75, 0.0805, 0.5083], ["O", 0.4255, 0.4164, 0.788], ["O", 0.0839, 0.4889, 0.6427], ["La", 0.0082, 0.7773, 0.484], ["O", 0.5669, 0.8889, 0.8893], ["O", 0.8774, 0.3639, 0.6114], ["Y", 0.2274, 0.1103, 0.9135], ["O", 0.0709, 0.6108, 0.7739], ["O", 0.5951, 0.0985, 0.4693], ["O", 0.1718, 0.9531, 0.9453], ["O", 0.2528, 0.7393, 0.4957], ["O", 0.7344, 0.462, 0.9382], ["O", 0.0211, 0.5528, 0.5619], ["O", 0.3889, 0.942, 0.4598], ["O", 0.425, 0.8284, 0.7166], ["O", 0.0715, 0.1184, 0.879], ["Y", 0.1824, 0.353, 0.6776], ["O", 0.6279, 0.2316, 0.792], ["Y", 0.7786, 0.2751, 0.9365], ["La", 0.0498, 0.5345, 0.9219], ["O", 0.7812, 0.0697, 0.9359], ["O", 0.6623, 0.7483, 0.6759], ["La", 0.5217, 0.68, 0.913], ["O", 0.8605, 0.2181, 0.4865], ["O", 0.4945, 0.0797, 0.8376], ["O", 0.2696, 0.976, 0.8702], ["O", 0.8916, 0.8792, 0.9753], ["O", 0.4607, 0.4723, 0.8746], ["O", 0.161, 0.3912, 0.89], ["La", 0.0716, 0.918, 0.663], ["La", 0.5686, 0.0858, 0.9112], ["O", 0.7548, 0.0189, 0.8177], ["O", 0.2465, 0.5005, 0.7116], ["O", 0.136, 0.1647, 0.9721], ["La", 0.8811, 0.5837, 0.6104], ["O", 0.2123, 0.2282, 0.7238], ["O", 0.8901, 0.1684, 0.7078], ["Y", 0.1518, 0.0352, 0.8213], ["Y", 0.3529, 0.8575, 0.6578], ["Y", 0.7551, 0.4929, 0.8743], ["O", 0.5591, 0.8569, 0.7985], ["O", 0.2117, 0.8859, 0.6123], ["O", 0.9879, 0.0845, 0.7912]]}, "structure_after_r2scan": {"lattice_angstrom": [[11.782, 0.0, 0.0], [0.0, 11.782, 0.0], [0.0, 0.0, 33.995]], "sites_fractional": [["Ga", 0.0226, 0.0081, 0.4268], ["In", 0.2319, 0.2292, 0.432], ["Ga", 0.9768, 0.4974, 0.43], ["In", 0.2924, 0.7748, 0.4423], ["Ga", 0.4906, 0.0057, 0.4345], ["In", 0.7897, 0.2608, 0.4329], ["Ga", 0.5161, 0.5091, 0.4338], ["In", 0.7275, 0.7336, 0.4311], ["As", 0.1134, 0.3774, 0.3923], ["As", 0.3845, 0.1296, 0.3882], ["As", 0.1282, 0.8593, 0.3926], ["As", 0.3896, 0.6301, 0.393], ["As", 0.6177, 0.3622, 0.3944], ["As", 0.896, 0.1249, 0.3859], ["As", 0.6097, 0.8799, 0.3919], ["As", 0.8822, 0.6348, 0.3872], ["Ga", 0.0049, 0.2544, 0.3449], ["In", 0.2503, 0.9979, 0.3471], ["Ga", 0.0037, 0.7522, 0.3455], ["In", 0.2521, 0.5035, 0.3486], ["Ga", 0.5017, 0.2513, 0.3464], ["In", 0.7495, 0.9997, 0.3471], ["Ga", 0.5005, 0.7515, 0.3468], ["In", 0.7455, 0.4951, 0.3481], ["As", 0.1151, 0.125, 0.3032], ["As", 0.385, 0.375, 0.3032], ["As", 0.1151, 0.625, 0.3032], ["As", 0.385, 0.875, 0.3032], ["As", 0.6151, 0.125, 0.3032], ["As", 0.885, 0.375, 0.3032], ["As", 0.6151, 0.625, 0.3032], ["As", 0.885, 0.875, 0.3032], ["Ga", 0.0, 0.0, 0.2599], ["In", 0.25, 0.25, 0.2599], ["Ga", 0.0, 0.5, 0.2599], ["In", 0.25, 0.75, 0.2599], ["Ga", 0.5, 0.0, 0.2599], ["In", 0.75, 0.25, 0.2599], ["Ga", 0.5, 0.5, 0.2599], ["In", 0.75, 0.75, 0.2599], ["As", 0.1151, 0.375, 0.2166], ["As", 0.385, 0.125, 0.2166], ["As", 0.1151, 0.875, 0.2166], ["As", 0.385, 0.625, 0.2166], ["As", 0.6151, 0.375, 0.2166], ["As", 0.885, 0.125, 0.2166], ["As", 0.6151, 0.875, 0.2166], ["As", 0.885, 0.625, 0.2166], ["Ga", 0.0, 0.25, 0.1733], ["In", 0.25, 0.0, 0.1733], ["Ga", 0.0, 0.75, 0.1733], ["In", 0.25, 0.5, 0.1733], ["Ga", 0.5, 0.25, 0.1733], ["In", 0.75, 0.0, 0.1733], ["Ga", 0.5, 0.75, 0.1733], ["In", 0.75, 0.5, 0.1733], ["As", 0.1151, 0.125, 0.13], ["As", 0.385, 0.375, 0.13], ["As", 0.1151, 0.625, 0.13], ["As", 0.385, 0.875, 0.13], ["As", 0.6151, 0.125, 0.13], ["As", 0.885, 0.375, 0.13], ["As", 0.6151, 0.625, 0.13], ["As", 0.885, 0.875, 0.13], ["Ga", 0.9944, 0.0029, 0.0882], ["In", 0.2502, 0.25, 0.0846], ["Ga", 0.9964, 0.5016, 0.0847], ["In", 0.2487, 0.7511, 0.0877], ["Ga", 0.4955, 0.0036, 0.0848], ["In", 0.7516, 0.2503, 0.0849], ["Ga", 0.5031, 0.4973, 0.0884], ["In", 0.7471, 0.7513, 0.0839], ["As", 0.1181, 0.3828, 0.0413], ["As", 0.3758, 0.1173, 0.0388], ["As", 0.1004, 0.8677, 0.0481], ["As", 0.389, 0.6247, 0.048], ["As", 0.6107, 0.3759, 0.0435], ["As", 0.8914, 0.1268, 0.0418], ["As", 0.611, 0.883, 0.0398], ["As", 0.8703, 0.6143, 0.0391], ["Ga", 0.0186, 0.2468, 0.9972], ["In", 0.1958, 0.0156, 0.0044], ["Ga", 0.9786, 0.7574, 0.0019], ["In", 0.2824, 0.4873, 0.0025], ["Ga", 0.4913, 0.2577, 0.9992], ["In", 0.7658, 0.9908, 0.9978], ["Ga", 0.4974, 0.7419, 0.0022], ["In", 0.7073, 0.517, 0.9933], ["O", 0.8855, 0.8177, 0.8759], ["O", 0.9485, 0.9557, 0.4706], ["Y", 0.646, 0.5335, 0.6893], ["O", 0.8825, 0.0424, 0.5502], ["O", 0.9922, 0.7853, 0.5462], ["O", 0.271, 0.2961, 0.6244], ["La", 0.8559, 0.323, 0.6829], ["La", 0.0471, 0.5765, 0.6957], ["Y", 0.3114, 0.0276, 0.7284], ["O", 0.601, 0.6487, 0.9763], ["O", 0.0024, 0.6954, 0.6345], ["O", 0.846, 0.5292, 0.6844], ["O", 0.4789, 0.8987, 0.6244], ["La", 0.6714, 0.6161, 0.5217], ["Y", 0.0249, 0.1956, 0.7586], ["O", 0.9229, 0.3114, 0.9631], ["O", 0.5006, 0.3574, 0.5682], ["La", 0.1966, 0.4369, 0.779], ["O", 0.1123, 0.6537, 0.8835], ["La", 0.9401, 0.9454, 0.9194], ["O", 0.0581, 0.6942, 0.9618], ["O", 0.9159, 0.5262, 0.8664], ["La", 0.7701, 0.1964, 0.8262], ["O", 0.6326, 0.6211, 0.8644], ["O", 0.3887, 0.3596, 0.9776], ["Y", 0.3638, 0.5837, 0.7109], ["O", 0.0136, 0.3576, 0.7222], ["O", 0.238, 0.988, 0.6701], ["Y", 0.9814, 0.688, 0.8399], ["O", 0.4515, 0.4576, 0.4804], ["Y", 0.1721, 0.7593, 0.7626], ["O", 0.2554, 0.5078, 0.5696], ["O", 0.8252, 0.7073, 0.799], ["O", 0.3787, 0.7007, 0.8624], ["O", 0.472, 0.4354, 0.6859], ["O", 0.6305, 0.2082, 0.8804], ["La", 0.8835, 0.891, 0.7719], ["O", 0.5367, 0.602, 0.7427], ["La", 0.2312, 0.0842, 0.6062], ["O", 0.7534, 0.7018, 0.581], ["Y", 0.0272, 0.2704, 0.8586], ["O", 0.7089, 0.161, 0.6316], ["La", 0.557, 0.0511, 0.5915], ["O", 0.495, 0.637, 0.5521], ["La", 0.5721, 0.7256, 0.6134], ["O", 0.7607, 0.4522, 0.5431], ["Y", 0.3542, 0.5713, 0.52], ["O", 0.4054, 0.6451, 0.6468], ["O", 0.9321, 0.3149, 0.8003], ["Y", 0.5694, 0.7853, 0.7325], ["La", 0.5211, 0.3042, 0.7381], ["O", 0.3124, 0.2176, 0.4859], ["O", 0.6741, 0.9352, 0.5578], ["O", 0.8664, 0.4069, 0.4514], ["O", 0.1295, 0.0968, 0.4555], ["O", 0.3932, 0.0947, 0.5554], ["Y", 0.2922, 0.0434, 0.5051], ["O", 0.8478, 0.288, 0.8812], ["O", 0.3001, 0.614, 0.7746], ["La", 0.4687, 0.5709, 0.8144], ["La", 0.4895, 0.2652, 0.5094], ["O", 0.7066, 0.3793, 0.724], ["La", 0.845, 0.481, 0.7773], ["O", 0.366, 0.1906, 0.9038], ["O", 0.7091, 0.417, 0.816], ["O", 0.5905, 0.1859, 0.9665], ["La", 0.2224, 0.7613, 0.9249], ["O", 0.7948, 0.7481, 0.4876], ["Y", 0.9234, 0.4133, 0.5159], ["Y", 0.6802, 0.3367, 0.5874], ["Y", 0.9033, 0.1531, 0.6015], ["O", 0.0588, 0.8327, 0.8083], ["La", 0.1285, 0.6836, 0.5797], ["La", 0.6992, 0.8066, 0.8467], ["Y", 0.3224, 0.3782, 0.9163], ["O", 0.6494, 0.1849, 0.5458], ["O", 0.0163, 0.8224, 0.7242], ["O", 0.3996, 0.7744, 0.9615], ["La", 0.4632, 0.2539, 0.8412], ["O", 0.2517, 0.538, 0.9447], ["O", 0.0151, 0.5546, 0.4784], ["Y", 0.5766, 0.0212, 0.783], ["O", 0.6196, 0.6102, 0.4536], ["La", 0.7516, 0.0236, 0.6804], ["Y", 0.0074, 0.1109, 0.5094], ["Y", 0.3966, 0.8766, 0.8404], ["Y", 0.1146, 0.3743, 0.5889], ["La", 0.4098, 0.4498, 0.6183], ["O", 0.4737, 0.1103, 0.7327], ["O", 0.067, 0.184, 0.6281], ["O", 0.1458, 0.2096, 0.8117], ["O", 0.6935, 0.93, 0.7358], ["Y", 0.8459, 0.867, 0.5744], ["O", 0.2616, 0.9289, 0.7825], ["O", 0.2111, 0.7073, 0.6978], ["O", 0.6449, 0.4914, 0.6253], ["O", 0.1531, 0.0481, 0.5448], ["O", 0.0135, 0.271, 0.5448], ["O", 0.8841, 0.9634, 0.6304], ["Y", 0.7265, 0.0586, 0.5088], ["O", 0.4013, 0.3861, 0.7873], ["O", 0.0668, 0.4414, 0.6455], ["La", 0.9919, 0.7557, 0.4823], ["O", 0.5452, 0.8623, 0.889], ["O", 0.8565, 0.3354, 0.6119], ["Y", 0.2077, 0.0915, 0.914], ["O", 0.0558, 0.5832, 0.7743], ["O", 0.5685, 0.0849, 0.4722], ["O", 0.157, 0.9415, 0.9491], ["O", 0.2449, 0.7082, 0.4966], ["O", 0.7156, 0.4396, 0.9388], ["O", 0.0039, 0.513, 0.5651], ["O", 0.3744, 0.9248, 0.4604], ["O", 0.4097, 0.8538, 0.7153], ["O", 0.0501, 0.0924, 0.8808], ["Y", 0.1641, 0.3031, 0.6795], ["O", 0.6021, 0.2053, 0.7921], ["Y", 0.7608, 0.2513, 0.9372], ["La", 0.0436, 0.5183, 0.9241], ["O", 0.771, 0.0491, 0.9382], ["O", 0.6452, 0.7188, 0.6765], ["La", 0.5026, 0.6599, 0.9132], ["O", 0.8398, 0.1928, 0.4863], ["O", 0.4715, 0.0499, 0.8378], ["O", 0.2474, 0.9463, 0.8735], ["O", 0.8861, 0.8676, 0.9802], ["O", 0.4384, 0.4421, 0.8726], ["O", 0.1462, 0.3592, 0.8953], ["La", 0.0529, 0.8768, 0.662], ["La", 0.5481, 0.0587, 0.9106], ["O", 0.7322, 0.9935, 0.8178], ["O", 0.2287, 0.4546, 0.713], ["O", 0.1319, 0.1592, 0.9742], ["La", 0.8615, 0.5535, 0.6122], ["O", 0.1892, 0.1761, 0.7256], ["O", 0.8791, 0.1328, 0.7099], ["Y", 0.1296, 0.005, 0.8237], ["Y", 0.3324, 0.8223, 0.6575], ["Y", 0.7458, 0.4702, 0.8753], ["O", 0.538, 0.8291, 0.7975], ["O", 0.1933, 0.8409, 0.6121], ["O", 0.9676, 0.0535, 0.7936]]}, "definitions": "The barrier for holes is the channel's valence edge less the insulator's, and that for electrons is the insulator's conduction edge less the channel's. By our own rule, the glass's valence edge passes over one filled level for every 20 anions, which in oxides usually puts it 0.2 to 0.7 eV under the highest, and with nitrogen can put it further. Its conduction edge passes over up to as many empty levels that are spread over fewer than ten atoms.", "run_times": ["r²SCAN and HSE06 on the channel's crystal in our DFT code (8 atoms): 279 s on 16 vCPUs (AMD EPYC).", "melt, quench and vibrations of the glass with PET-MAD, 6 runs (95 atoms): 1,310 to 1,797 s each on 4 vCPUs (AMD EPYC).", "r²SCAN relaxation of the glass in our DFT code, 6 runs (95 atoms): 314 to 618 s each on 16 vCPUs (AMD EPYC, Intel Xeon).", "levels of the glass in our DFT code, once with HSE06 and twice with dielectric-dependent PBE0, 6 runs (95 atoms): 247 to 301 s each on 16 vCPUs (AMD EPYC).", "melt and quench of the insulator on the channel with PET-MAD, 10 runs (230 atoms): 493 to 1,729 s each on 16 vCPUs (AMD EPYC, Intel Xeon).", "r²SCAN relaxation of the stack in our DFT code, 10 runs (230 atoms): 365 to 614 s each on 16 vCPUs (AMD EPYC, Intel Xeon)."]}